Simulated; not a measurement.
{"formula": "InGa3P4", "space_group": "P-43m", "property": "Seebeck coefficient against doping and temperature", "of": {"carriers": "holes"}, "method": {"name": "Boltzmann equation at a constant relaxation time, on r²SCAN's bands with spin–orbit coupling", "program": "The DFT code and BoltzTraP2 26.3.1"}, "notes": ["BoltzTraP2 interpolated the bands from 163 k-points that symmetry leaves distinct, and misses further points near the edges by about 1 meV.", "Each mass is that of one parabolic band with as many holes and the same conductivity or Seebeck coefficient.", "While one sign of carrier conducts, the coefficient depends on how the relaxation time changes with energy, and not on its length. The second set of values has scattering in proportion to the density of states, which in doped crystals missed measurements by more, nearly always falling short, and sometimes had the wrong sign.", "Doping only moves the Fermi level in the static crystal's bands, which is crude at 10²¹ per cm³. Phonon drag and polarons are left out, and whether the crystal can be so doped or so heated isn't calculated.", "The remaining notes are on the crystal's structure and ground state.", "The gap in r²SCAN is typically 20 to 30% too narrow, by our tests."], "caution": "Some of these results are doubtful; see the notes after them.", "structure": {"cell": {"a": 5.566}, "sites": [["In", "1a", 0, 0, 0], ["Ga", "3c", 0, 0.5, 0.5], ["P", "4e", 0.2602, 0.2602, 0.2602]], "relaxed_in": "r²SCAN", "starting_structure": "an ordered model of a disordered alloy, made by putting other elements into a structure from the Materials Project or the Crystallography Open Database and relaxing it with the learned potential PET-OMat"}, "values": {"net_doping_per_cm3": [1e+18, 1e+19, 1e+20, 1e+21], "seebeck_coefficient_microvolt_per_K": {"300 K": [520, 326, 158, 46], "600 K": [631, 434, 244, 88], "900 K": [689, 491, 296, 123]}, "seebeck_coefficient_with_scattering_by_density_of_states_microvolt_per_K": {"300 K": [435, 245, 102, 28], "600 K": [557, 361, 183, 57], "900 K": [623, 426, 237, 83]}, "conductivity_over_relaxation_time_1e18_per_ohm_m_s": {"300 K": [0.052, 0.51, 5.1, 54], "600 K": [0.052, 0.52, 5.2, 53], "900 K": [0.052, 0.52, 5.2, 52]}, "undoped_seebeck_coefficient_microvolt_per_K": {"900 K": -272}, "undoped_seebeck_coefficient_with_scattering_by_density_of_states_microvolt_per_K": {"900 K": -790}, "undoped_conductivity_over_relaxation_time_1e18_per_ohm_m_s": {"900 K": 0.00039}, "undoped_carriers_of_each_sign_per_cm3": {"900 K": 2700000000000000.0}, "fermi_level_below_the_valence_band_top_eV": {"300 K": [-0.08, -0.02, 0.06, 0.26], "600 K": [-0.23, -0.11, 0.02, 0.25], "900 K": [-0.4, -0.22, -0.04, 0.24]}, "conductivity_mass_in_electron_masses": {"300 K": [0.55, 0.55, 0.55, 0.53], "600 K": [0.54, 0.54, 0.54, 0.53], "900 K": [0.54, 0.54, 0.54, 0.54]}, "seebeck_mass_in_electron_masses": {"300 K": [1.2, 1.3, 1.4, 1.5], "600 K": [1.5, 1.5, 1.5, 1.5], "900 K": [1.5, 1.5, 1.5, 1.6]}, "highest_power_factor_over_relaxation_time_1e10_W_per_m_K2_s": {"300 K": 15, "600 K": 44, "900 K": 79}, "doping_at_that_power_factor_per_cm3": {"300 K": 3e+20, "600 K": 5e+20, "900 K": 8e+20}, "seebeck_coefficient_at_that_power_factor_microvolt_per_K": {"300 K": 98, "600 K": 126, "900 K": 135}, "with_a_coefficient_of_at_least_100_microvolt_per_K": {"highest_power_factor_over_relaxation_time_1e10_W_per_m_K2_s": {"300 K": 15}, "doping_at_that_power_factor_per_cm3": {"300 K": 3e+20}, "seebeck_coefficient_at_that_power_factor_microvolt_per_K": {"300 K": 102}}, "gap_of_these_bands_eV": 1.57}, "ground_state": {"method": "r²SCAN", "program": "dft", "energy_above_hull_meV_per_atom": 25, "magnetic_order": "none"}, "notes_on_the_results": {"notes": ["The bands have a gap of 1.57 eV, against a gap of 1.60 eV without spin–orbit coupling.", "Within 0.3 eV of their top, the valence bands have maxima at Γ (one valley, shared by 2 bands) and at Γ (one valley, 0.10 eV lower).", "The undoped values hang on the gap, and the coefficient above all on the assumption that electrons and holes have the same relaxation time. At 900 K they hold only for a perfect crystal, since a real one's defects can outnumber so few carriers. At 900 K the coefficient can be tens of μV/K off, since the sums count no state over 18 kT from the Fermi level. At 300 and 600 K the gap is too wide for the sums to give them.", "The highest power factor is sought among the dopings of 10¹⁷ to 10²¹ per cm³ that give the coefficient the carriers' own sign, and leave the Fermi level within 0.5 eV of the gap. At 300 K its coefficient is under 100 μV/K in size, so the carriers' own conduction of heat would leave a poor thermoelectric."], "on_the_method": {"known_error": "In our only tests with gaps over 1 eV in r²SCAN, on three oxides and TiCoSb, whose gaps reach 2.2 eV, it fell short of all 14 measured coefficients, typically by a third."}}, "run_times": {"this_property": ["r²SCAN+SOC single point with band energies (8 atoms, 54 k-points, bands at 19 k-points): 20 s on 4 vCPUs (AMD EPYC).", "r²SCAN+SOC single point with band energies, 3 runs (8 atoms, 54 k-points): from 7 s (bands at 23 k-points) to 21 s (bands at 82 k-points) on 16 vCPUs (AMD EPYC), summing to 41 s.", "BoltzTraP2, band interpolation and Boltzmann transport (8 atoms, 20 bands, 163 irreducible k-points): 18 s on 4 vCPUs (AMD EPYC).", "BoltzTraP2, band interpolation and search for valleys (8 atoms, 20 bands, 163 irreducible k-points): 10 s on 4 vCPUs (Intel Xeon).", "Together these used 14 vCPU-minutes."]}}